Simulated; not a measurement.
{"material": "amorphous ZrO₂ on InGaP₂", "family": "amorphous insulators on silicon, germanium and other cubic channels", "design": {"channel": "InGaP2", "host": "Zr", "guest": null, "share": 0.4, "nitrogen": 0}, "what": "one periodic stack of amorphous ZrO₂ and InGaP₂(001), with two interfaces", "formula": "Ga24In24Zr42O96P40", "method": "A stack is periodic, with two abrupt interfaces on InGaP₂(001), and has no native oxide, interlayer, hydrogen or fixed charge. Both of the channel's faces end in Ga and In. The insulator has just enough extra anions to take the electrons of the faces' cut bonds. The channel is an unstrained, ordered cell of eight atoms, and not a random alloy. The insulator was melted and quenched between the faces by the learned potential PET-MAD, with every mass set to 25 u, under restraints that keep the channel whole, its back bonds free of anions, the anions apart and the film unpolarised. Then r²SCAN relaxed it for up to about eight steps at one k-point, with the channel's inner planes held, and lined up the two sides by the potentials at their atoms. The insulator's edges are medians over 6 cells of the glass alone, which PET-MAD quenched and r²SCAN relaxed. They are from PBE0 with 1/ε∞ of exact exchange, in one snapshot of PET-MAD's zero-point and 300 K vibrations. The channel's edges are HSE06's at r²SCAN's lattice, with the valence edge raised as spin–orbit coupling raises r²SCAN's. The code is our DFT code, but for the channel's lattice and spin–orbit shift and the glass's ε∞, which are VASP's.", "check_against_measurements": {"summary": "This method failed its check, against internal photoemission from one group on 12 channels and photoemission from seven groups on silicon. Between channels, a change in the insulator's conduction edge over the channel's valence edge was 0.68 eV off (root mean square), where 0.5 was allowed and predicting no change gives 0.70. A change of insulator was 0.69 eV off for electrons, against 0.64, and 0.87 for holes, against 0.92. Without silica, both were about twice as far off as predicting no change. Against internal photoemission, the conduction edges of insulators other than silica lay 0.5 eV too low on silicon, on average, and 0.5 eV too high on germanium. Barriers for holes were 0.7 eV too high on average, and Al₂O₃'s and HfO₂'s on silicon 0.9 to 2.3 eV too high. Nine of the alloy channels weren't compared, SiGe among them. The channel's gap, which the barrier for electrons subtracts, is unchecked, as are the density, the permittivity and the bonds.", "properties": {}}, "caveats": ["The potential feels no long-range field, and it sets where the ions near the interface end up, and so the interface's dipole. Melting eight pairs again in r²SCAN moved their mean barriers by up to 0.7 eV, and the standard errors leave that out.", "A stack has a gap if r²SCAN gives it over 0.3 eV at its one k-point. The others are averaged in, and the mean is unsound if they are the majority.", "By our own rule, a cell is partly crystallised if its cations' strongest Bragg peak is over half a perfect crystal's. Glassy ones have 0.15 to 0.4 of it, and some lie between.", "The hybrid's gaps of these glasses can miss those of real films by about 2 eV either way. Silica's is 9.9 eV against a measured 8.9 (Afanas'ev and Stesmans, 2000)."], "this_stack": {"electron_barrier_ev": 1.136, "hole_barrier_ev": 2.57, "r2scan_gap_at_one_k_point_ev": 1.982}, "mean_of_all_stacks": {"electron_barrier_ev": 1.268, "hole_barrier_ev": 2.438, "percent_with_a_gap": 100.0}, "partly_crystallised": false, "strongest_bragg_peak_of_the_cations": 0.293, "mean_atom_of_the_channel_faces": {"bonds_to_insulator_anions": 2.25, "bonds_to_insulator_cations": 0.0, "bonds_along_the_face": 0.0, "share_with_under_four_bonds": 0.0}, "largest_force_left_ev_angstrom": 0.103, "quench_ps": 13.8, "structure_from_learned_potential": {"lattice_angstrom": [[11.355, 0.0, 0.0], [0.0, 11.355, 0.0], [0.0, 0.0, 30.123]], "sites_fractional": [["Ga", 0.9905, 0.9987, 0.4655], ["In", 0.2893, 0.2988, 0.4881], ["Ga", 0.991, 0.4954, 0.4743], ["In", 0.2482, 0.7768, 0.4792], ["Ga", 0.5046, 0.992, 0.4622], ["In", 0.768, 0.2666, 0.4608], ["Ga", 0.5001, 0.5194, 0.4694], ["In", 0.7573, 0.7541, 0.4736], ["P", 0.1281, 0.377, 0.4319], ["P", 0.392, 0.146, 0.4301], ["P", 0.1135, 0.8749, 0.4222], ["P", 0.3774, 0.6401, 0.426], ["P", 0.61, 0.3814, 0.4243], ["P", 0.8889, 0.1274, 0.4182], ["P", 0.6239, 0.8669, 0.4213], ["P", 0.8891, 0.6266, 0.4253], ["Ga", 0.0108, 0.2561, 0.3776], ["In", 0.2559, 0.0086, 0.3803], ["Ga", 0.0018, 0.7498, 0.3765], ["In", 0.2514, 0.5033, 0.3794], ["Ga", 0.5015, 0.253, 0.377], ["In", 0.7513, 0.0004, 0.3748], ["Ga", 0.4973, 0.7488, 0.3764], ["In", 0.752, 0.5047, 0.3774], ["P", 0.1144, 0.125, 0.3298], ["P", 0.3856, 0.375, 0.3298], ["P", 0.1144, 0.625, 0.3298], ["P", 0.3856, 0.875, 0.3298], ["P", 0.6144, 0.125, 0.3298], ["P", 0.8856, 0.375, 0.3298], ["P", 0.6144, 0.625, 0.3298], ["P", 0.8856, 0.875, 0.3298], ["Ga", 0.0, 0.0, 0.2827], ["In", 0.25, 0.25, 0.2827], ["Ga", 0.0, 0.5, 0.2827], ["In", 0.25, 0.75, 0.2827], ["Ga", 0.5, 0.0, 0.2827], ["In", 0.75, 0.25, 0.2827], ["Ga", 0.5, 0.5, 0.2827], ["In", 0.75, 0.75, 0.2827], ["P", 0.1144, 0.375, 0.2356], ["P", 0.3856, 0.125, 0.2356], ["P", 0.1144, 0.875, 0.2356], ["P", 0.3856, 0.625, 0.2356], ["P", 0.6144, 0.375, 0.2356], ["P", 0.8856, 0.125, 0.2356], ["P", 0.6144, 0.875, 0.2356], ["P", 0.8856, 0.625, 0.2356], ["Ga", 0.0, 0.25, 0.1885], ["In", 0.25, 0.0, 0.1885], ["Ga", 0.0, 0.75, 0.1885], ["In", 0.25, 0.5, 0.1885], ["Ga", 0.5, 0.25, 0.1885], ["In", 0.75, 0.0, 0.1885], ["Ga", 0.5, 0.75, 0.1885], ["In", 0.75, 0.5, 0.1885], ["P", 0.1144, 0.125, 0.1414], ["P", 0.3856, 0.375, 0.1414], ["P", 0.1144, 0.625, 0.1414], ["P", 0.3856, 0.875, 0.1414], ["P", 0.6144, 0.125, 0.1414], ["P", 0.8856, 0.375, 0.1414], ["P", 0.6144, 0.625, 0.1414], ["P", 0.8856, 0.875, 0.1414], ["Ga", 0.0052, 0.0032, 0.0948], ["In", 0.2535, 0.2474, 0.0909], ["Ga", 0.9986, 0.4998, 0.0943], ["In", 0.2596, 0.7421, 0.0922], ["Ga", 0.5041, 0.999, 0.0921], ["In", 0.7567, 0.2435, 0.0937], ["Ga", 0.4978, 0.5029, 0.0907], ["In", 0.7472, 0.7487, 0.0932], ["P", 0.112, 0.3789, 0.0464], ["P", 0.3925, 0.1195, 0.0423], ["P", 0.1296, 0.8838, 0.0504], ["P", 0.388, 0.6266, 0.0348], ["P", 0.62, 0.3728, 0.047], ["P", 0.8998, 0.1281, 0.0458], ["P", 0.6213, 0.8751, 0.0428], ["P", 0.8827, 0.6232, 0.0458], ["Ga", 0.9971, 0.2692, 0.9937], ["In", 0.2672, 0.9794, 0.9921], ["Ga", 0.0063, 0.7609, 0.0089], ["In", 0.2248, 0.5062, 0.9923], ["Ga", 0.5452, 0.2178, 0.0014], ["In", 0.7887, 0.9794, 0.9999], ["Ga", 0.4978, 0.7816, 0.9882], ["In", 0.7615, 0.4809, 0.998], ["O", 0.4045, 0.8899, 0.957], ["O", 0.1016, 0.7346, 0.7067], ["Zr", 0.1681, 0.6541, 0.769], ["Zr", 0.8214, 0.5191, 0.7651], ["O", 0.9644, 0.2383, 0.7928], ["Zr", 0.0125, 0.4043, 0.6992], ["Zr", 0.8051, 0.7772, 0.6375], ["O", 0.3254, 0.9725, 0.5765], ["O", 0.7645, 0.1028, 0.8496], ["Zr", 0.7135, 0.0501, 0.5628], ["Zr", 0.514, 0.1928, 0.6482], ["Zr", 0.6497, 0.9698, 0.8364], ["O", 0.0115, 0.3524, 0.8822], ["Zr", 0.1663, 0.034, 0.558], ["O", 0.9858, 0.6235, 0.8897], ["Zr", 0.9975, 0.863, 0.7295], ["Zr", 0.13, 0.9444, 0.8229], ["O", 0.4697, 0.4733, 0.7174], ["O", 0.1069, 0.6558, 0.9752], ["O", 0.2462, 0.5596, 0.7194], ["O", 0.5186, 0.8384, 0.8567], ["O", 0.0246, 0.7721, 0.7922], ["O", 0.1521, 0.8926, 0.9416], ["O", 0.5392, 0.7136, 0.6916], ["O", 0.6038, 0.3688, 0.6599], ["O", 0.6663, 0.9, 0.6857], ["Zr", 0.1977, 0.2371, 0.9066], ["O", 0.8983, 0.3679, 0.494], ["O", 0.7021, 0.6395, 0.6275], ["O", 0.1133, 0.9903, 0.6999], ["Zr", 0.6486, 0.3214, 0.7229], ["Zr", 0.7401, 0.0391, 0.7218], ["O", 0.6984, 0.496, 0.9327], ["O", 0.7682, 0.1793, 0.5225], ["O", 0.5405, 0.8364, 0.6032], ["O", 0.3491, 0.6437, 0.7986], ["O", 0.3493, 0.157, 0.864], ["Zr", 0.5734, 0.3994, 0.8952], ["Zr", 0.3111, 0.3528, 0.7151], ["O", 0.2956, 0.9029, 0.8513], ["O", 0.8001, 0.9109, 0.5921], ["O", 0.2948, 0.0977, 0.9384], ["O", 0.3859, 0.5894, 0.6407], ["O", 0.8293, 0.3865, 0.7175], ["O", 0.2269, 0.0642, 0.781], ["O", 0.5759, 0.0376, 0.897], ["Zr", 0.6235, 0.6974, 0.8819], ["O", 0.797, 0.7143, 0.5392], ["O", 0.8081, 0.6905, 0.7836], ["O", 0.2265, 0.453, 0.5736], ["O", 0.5856, 0.7183, 0.9433], ["O", 0.622, 0.5963, 0.4987], ["Zr", 0.4403, 0.2121, 0.8115], ["O", 0.1766, 0.3796, 0.6672], ["O", 0.3733, 0.3, 0.6429], ["O", 0.7873, 0.4343, 0.5726], ["O", 0.9474, 0.7149, 0.6062], ["Zr", 0.876, 0.4603, 0.8988], ["Zr", 0.3148, 0.5026, 0.8535], ["O", 0.0993, 0.0747, 0.8701], ["O", 0.4331, 0.0449, 0.6706], ["O", 0.862, 0.1535, 0.6016], ["O", 0.8766, 0.4364, 0.8236], ["O", 0.8984, 0.382, 0.9647], ["O", 0.1393, 0.1376, 0.6157], ["O", 0.2632, 0.6406, 0.8942], ["Zr", 0.695, 0.5765, 0.5609], ["O", 0.5759, 0.2706, 0.8445], ["O", 0.8818, 0.9038, 0.4972], ["O", 0.1895, 0.6549, 0.605], ["O", 0.2166, 0.3412, 0.8483], ["O", 0.0009, 0.2156, 0.6914], ["Zr", 0.0571, 0.5418, 0.5903], ["Zr", 0.2406, 0.6792, 0.6674], ["O", 0.585, 0.9787, 0.5198], ["O", 0.3942, 0.4504, 0.5095], ["O", 0.0352, 0.3506, 0.584], ["Zr", 0.5165, 0.5372, 0.779], ["O", 0.984, 0.5116, 0.6503], ["O", 0.7756, 0.6062, 0.8665], ["O", 0.841, 0.0531, 0.9333], ["O", 0.2572, 0.1752, 0.7109], ["O", 0.7236, 0.1839, 0.764], ["O", 0.7526, 0.8316, 0.8627], ["Zr", 0.9621, 0.8265, 0.5526], ["O", 0.564, 0.2731, 0.9423], ["O", 0.0195, 0.854, 0.8733], ["O", 0.761, 0.3139, 0.8859], ["O", 0.3796, 0.9073, 0.4852], ["O", 0.9267, 0.8659, 0.9716], ["O", 0.0709, 0.0861, 0.5064], ["O", 0.5358, 0.5269, 0.5861], ["Zr", 0.294, 0.9969, 0.7181], ["O", 0.7138, 0.9221, 0.7721], ["O", 0.5873, 0.1281, 0.5946], ["Zr", 0.7922, 0.2609, 0.8191], ["Zr", 0.699, 0.1533, 0.9175], ["O", 0.5302, 0.5557, 0.8531], ["Zr", 0.5547, 0.5477, 0.6602], ["O", 0.0026, 0.5179, 0.7534], ["Zr", 0.3968, 0.9995, 0.896], ["O", 0.0036, 0.0, 0.7762], ["O", 0.6682, 0.4129, 0.7846], ["Zr", 0.3626, 0.5642, 0.5718], ["O", 0.1278, 0.8498, 0.5286], ["Zr", 0.8833, 0.2988, 0.5587], ["Zr", 0.1255, 0.725, 0.9143], ["O", 0.6645, 0.1606, 0.684], ["Zr", 0.6796, 0.7577, 0.7373], ["O", 0.1472, 0.5466, 0.8214], ["Zr", 0.4046, 0.8222, 0.7998], ["O", 0.5031, 0.0431, 0.8092], ["O", 0.3638, 0.7152, 0.5374], ["O", 0.4411, 0.9021, 0.7409], ["O", 0.311, 0.8401, 0.6709], ["O", 0.2319, 0.8348, 0.7713], ["Zr", 0.4431, 0.8784, 0.5501], ["O", 0.1508, 0.3333, 0.7546], ["O", 0.2586, 0.2093, 0.5471], ["O", 0.6757, 0.5721, 0.7257], ["O", 0.6644, 0.116, 0.9836], ["O", 0.8521, 0.767, 0.702], ["O", 0.0264, 0.9574, 0.5941], ["Zr", 0.0894, 0.1537, 0.7481], ["Zr", 0.9848, 0.0845, 0.6432], ["Zr", 0.4912, 0.8699, 0.6652], ["O", 0.5591, 0.7164, 0.7846], ["O", 0.476, 0.2497, 0.7365], ["O", 0.4018, 0.4099, 0.8986], ["Zr", 0.0125, 0.0005, 0.924], ["O", 0.0237, 0.5796, 0.5257], ["O", 0.2066, 0.3703, 0.9468], ["O", 0.396, 0.4074, 0.797], ["Zr", 0.2178, 0.2968, 0.607], ["Zr", 0.0621, 0.3867, 0.8174], ["O", 0.8886, 0.9922, 0.6909], ["O", 0.0634, 0.1625, 0.9526], ["Zr", 0.8934, 0.7325, 0.8446]]}, "structure_after_r2scan": {"lattice_angstrom": [[11.355, 0.0, 0.0], [0.0, 11.355, 0.0], [0.0, 0.0, 30.123]], "sites_fractional": [["Ga", 0.9817, 0.9963, 0.4667], ["In", 0.2802, 0.2968, 0.4884], ["Ga", 0.9816, 0.4951, 0.4739], ["In", 0.2381, 0.778, 0.4808], ["Ga", 0.4944, 0.9916, 0.4644], ["In", 0.7606, 0.2653, 0.4631], ["Ga", 0.4905, 0.518, 0.4714], ["In", 0.7475, 0.7532, 0.4749], ["P", 0.1211, 0.3764, 0.4323], ["P", 0.3874, 0.1472, 0.4306], ["P", 0.1072, 0.8746, 0.423], ["P", 0.3726, 0.6415, 0.4269], ["P", 0.6039, 0.3808, 0.4256], ["P", 0.8827, 0.1282, 0.4193], ["P", 0.6151, 0.8673, 0.4227], ["P", 0.8814, 0.6282, 0.4256], ["Ga", 0.0073, 0.2543, 0.378], ["In", 0.2532, 0.0064, 0.381], ["Ga", 0.9988, 0.7479, 0.3765], ["In", 0.2495, 0.5016, 0.3799], ["Ga", 0.4998, 0.2517, 0.3771], ["In", 0.7476, 0.9973, 0.3757], ["Ga", 0.4946, 0.7465, 0.3765], ["In", 0.7482, 0.5012, 0.3779], ["P", 0.1144, 0.125, 0.3298], ["P", 0.3856, 0.375, 0.3298], ["P", 0.1144, 0.625, 0.3298], ["P", 0.3856, 0.875, 0.3298], ["P", 0.6144, 0.125, 0.3298], ["P", 0.8856, 0.375, 0.3298], ["P", 0.6144, 0.625, 0.3298], ["P", 0.8856, 0.875, 0.3298], ["Ga", 0.0, 0.0, 0.2827], ["In", 0.25, 0.25, 0.2827], ["Ga", 0.0, 0.5, 0.2827], ["In", 0.25, 0.75, 0.2827], ["Ga", 0.5, 0.0, 0.2827], ["In", 0.75, 0.25, 0.2827], ["Ga", 0.5, 0.5, 0.2827], ["In", 0.75, 0.75, 0.2827], ["P", 0.1144, 0.375, 0.2356], ["P", 0.3856, 0.125, 0.2356], ["P", 0.1144, 0.875, 0.2356], ["P", 0.3856, 0.625, 0.2356], ["P", 0.6144, 0.375, 0.2356], ["P", 0.8856, 0.125, 0.2356], ["P", 0.6144, 0.875, 0.2356], ["P", 0.8856, 0.625, 0.2356], ["Ga", 0.0, 0.25, 0.1885], ["In", 0.25, 0.0, 0.1885], ["Ga", 0.0, 0.75, 0.1885], ["In", 0.25, 0.5, 0.1885], ["Ga", 0.5, 0.25, 0.1885], ["In", 0.75, 0.0, 0.1885], ["Ga", 0.5, 0.75, 0.1885], ["In", 0.75, 0.5, 0.1885], ["P", 0.1144, 0.125, 0.1414], ["P", 0.3856, 0.375, 0.1414], ["P", 0.1144, 0.625, 0.1414], ["P", 0.3856, 0.875, 0.1414], ["P", 0.6144, 0.125, 0.1414], ["P", 0.8856, 0.375, 0.1414], ["P", 0.6144, 0.625, 0.1414], ["P", 0.8856, 0.875, 0.1414], ["Ga", 0.0021, 0.0034, 0.0955], ["In", 0.2532, 0.2467, 0.0917], ["Ga", 0.0005, 0.4979, 0.0948], ["In", 0.261, 0.7388, 0.0923], ["Ga", 0.5027, 0.9961, 0.0919], ["In", 0.7557, 0.243, 0.0947], ["Ga", 0.4974, 0.502, 0.0914], ["In", 0.7458, 0.7491, 0.0931], ["P", 0.1108, 0.3751, 0.0469], ["P", 0.385, 0.1133, 0.0439], ["P", 0.121, 0.8756, 0.0527], ["P", 0.3836, 0.6178, 0.0341], ["P", 0.6147, 0.3684, 0.049], ["P", 0.8939, 0.1239, 0.0466], ["P", 0.6121, 0.8651, 0.0411], ["P", 0.8809, 0.618, 0.0477], ["Ga", 0.9937, 0.2634, 0.9951], ["In", 0.252, 0.9698, 0.9958], ["Ga", 0.0013, 0.7532, 0.0097], ["In", 0.2249, 0.4936, 0.9894], ["Ga", 0.5352, 0.2141, 0.0047], ["In", 0.7752, 0.9774, 0.0013], ["Ga", 0.4876, 0.7641, 0.9857], ["In", 0.7633, 0.4714, 0.0021], ["O", 0.3896, 0.8782, 0.96], ["O", 0.0816, 0.7307, 0.7111], ["Zr", 0.1442, 0.6417, 0.7712], ["Zr", 0.8113, 0.5105, 0.768], ["O", 0.9579, 0.2295, 0.7973], ["Zr", 0.0251, 0.4092, 0.7033], ["Zr", 0.7888, 0.7814, 0.6407], ["O", 0.3116, 0.9718, 0.5799], ["O", 0.7383, 0.1006, 0.8497], ["Zr", 0.6978, 0.0537, 0.5664], ["Zr", 0.4877, 0.1738, 0.6565], ["Zr", 0.6233, 0.9739, 0.8334], ["O", 0.0047, 0.3384, 0.8847], ["Zr", 0.1521, 0.0302, 0.559], ["O", 0.9629, 0.615, 0.8928], ["Zr", 0.9776, 0.8565, 0.7322], ["Zr", 0.1064, 0.9337, 0.8256], ["O", 0.4401, 0.478, 0.7157], ["O", 0.1009, 0.6466, 0.9758], ["O", 0.2104, 0.5403, 0.721], ["O", 0.4905, 0.8483, 0.8556], ["O", 0.0053, 0.7655, 0.7965], ["O", 0.1345, 0.8805, 0.944], ["O", 0.5199, 0.7006, 0.6989], ["O", 0.6074, 0.3831, 0.6604], ["O", 0.6441, 0.885, 0.686], ["Zr", 0.1779, 0.2158, 0.9089], ["O", 0.891, 0.3683, 0.4968], ["O", 0.6848, 0.6443, 0.6312], ["O", 0.097, 0.9868, 0.7043], ["Zr", 0.6638, 0.312, 0.7173], ["Zr", 0.7243, 0.0272, 0.7193], ["O", 0.6977, 0.4818, 0.9379], ["O", 0.7453, 0.1915, 0.527], ["O", 0.5071, 0.8116, 0.6058], ["O", 0.3316, 0.6259, 0.7968], ["O", 0.3231, 0.1327, 0.8683], ["Zr", 0.5527, 0.4064, 0.9042], ["Zr", 0.3073, 0.3429, 0.7186], ["O", 0.2683, 0.8853, 0.8554], ["O", 0.7814, 0.9113, 0.594], ["O", 0.2767, 0.0831, 0.9425], ["O", 0.3597, 0.5852, 0.6417], ["O", 0.8353, 0.3953, 0.715], ["O", 0.2043, 0.0526, 0.7862], ["O", 0.5514, 0.0344, 0.8974], ["Zr", 0.5979, 0.6947, 0.8728], ["O", 0.7824, 0.7171, 0.5413], ["O", 0.792, 0.6801, 0.7864], ["O", 0.2103, 0.4524, 0.5742], ["O", 0.5571, 0.7038, 0.935], ["O", 0.6128, 0.5929, 0.501], ["Zr", 0.4049, 0.2141, 0.8198], ["O", 0.176, 0.354, 0.6707], ["O", 0.3675, 0.2879, 0.6368], ["O", 0.7874, 0.4489, 0.5769], ["O", 0.9295, 0.7119, 0.6082], ["Zr", 0.8605, 0.4487, 0.9006], ["Zr", 0.3074, 0.5013, 0.8579], ["O", 0.0778, 0.0629, 0.8731], ["O", 0.4134, 0.0218, 0.6766], ["O", 0.8492, 0.1566, 0.6036], ["O", 0.8709, 0.4294, 0.8264], ["O", 0.8955, 0.3749, 0.9663], ["O", 0.1248, 0.1366, 0.6164], ["O", 0.2491, 0.6404, 0.8932], ["Zr", 0.6809, 0.5814, 0.5637], ["O", 0.5277, 0.2834, 0.8557], ["O", 0.8731, 0.9004, 0.498], ["O", 0.1771, 0.6592, 0.5996], ["O", 0.2216, 0.3319, 0.8521], ["O", 0.9908, 0.2129, 0.6941], ["Zr", 0.044, 0.5441, 0.5882], ["Zr", 0.201, 0.6563, 0.6665], ["O", 0.5737, 0.978, 0.5223], ["O", 0.3806, 0.4509, 0.5107], ["O", 0.018, 0.3564, 0.5899], ["Zr", 0.4997, 0.5244, 0.7763], ["O", 0.0382, 0.5371, 0.6572], ["O", 0.7481, 0.5971, 0.8676], ["O", 0.8183, 0.0426, 0.9331], ["O", 0.2588, 0.1634, 0.7201], ["O", 0.7372, 0.1709, 0.76], ["O", 0.7265, 0.8265, 0.86], ["Zr", 0.9478, 0.8263, 0.5543], ["O", 0.5444, 0.2691, 0.9457], ["O", 0.9937, 0.8455, 0.877], ["O", 0.7438, 0.3069, 0.8853], ["O", 0.3649, 0.9138, 0.4877], ["O", 0.9146, 0.8594, 0.975], ["O", 0.0557, 0.0858, 0.5084], ["O", 0.5189, 0.5323, 0.5877], ["Zr", 0.2756, 0.9795, 0.7239], ["O", 0.6925, 0.9153, 0.7719], ["O", 0.5687, 0.1038, 0.6022], ["Zr", 0.7862, 0.2526, 0.8182], ["Zr", 0.6764, 0.1488, 0.9177], ["O", 0.504, 0.5365, 0.8502], ["Zr", 0.5337, 0.5438, 0.6599], ["O", 0.9933, 0.5191, 0.7584], ["Zr", 0.3759, 0.9783, 0.9003], ["O", 0.9817, 0.9931, 0.7782], ["O", 0.6703, 0.3835, 0.7839], ["Zr", 0.3451, 0.5686, 0.5719], ["O", 0.1143, 0.8519, 0.5306], ["Zr", 0.8683, 0.3042, 0.5611], ["Zr", 0.1081, 0.7183, 0.9152], ["O", 0.6629, 0.155, 0.6806], ["Zr", 0.6613, 0.749, 0.7408], ["O", 0.1367, 0.537, 0.8262], ["Zr", 0.377, 0.8019, 0.8029], ["O", 0.4998, 0.0726, 0.8042], ["O", 0.3526, 0.7173, 0.5363], ["O", 0.4229, 0.8887, 0.7488], ["O", 0.2871, 0.8169, 0.6781], ["O", 0.2099, 0.8247, 0.7746], ["Zr", 0.4304, 0.8817, 0.5519], ["O", 0.1349, 0.3266, 0.7571], ["O", 0.244, 0.206, 0.5468], ["O", 0.6548, 0.5575, 0.7334], ["O", 0.6548, 0.1163, 0.9851], ["O", 0.8307, 0.7583, 0.7065], ["O", 0.0102, 0.9566, 0.5959], ["Zr", 0.0751, 0.1457, 0.7502], ["Zr", 0.9713, 0.0861, 0.6444], ["Zr", 0.4626, 0.8467, 0.6674], ["O", 0.5471, 0.7031, 0.7928], ["O", 0.4811, 0.2524, 0.7205], ["O", 0.3875, 0.4515, 0.9149], ["Zr", 0.9901, 0.9879, 0.927], ["O", 0.0152, 0.5842, 0.524], ["O", 0.1937, 0.3471, 0.9495], ["O", 0.3783, 0.3855, 0.79], ["Zr", 0.2078, 0.2937, 0.606], ["Zr", 0.057, 0.3769, 0.8219], ["O", 0.8726, 0.977, 0.688], ["O", 0.0469, 0.1467, 0.9556], ["Zr", 0.8704, 0.7248, 0.8475]]}, "definitions": "The barrier for holes is the channel's valence edge less the insulator's, and that for electrons is the insulator's conduction edge less the channel's. By our own rule, the glass's valence edge passes over one filled level for every 20 anions, which in oxides usually puts it 0.2 to 0.7 eV under the highest, and with nitrogen can put it further. Its conduction edge passes over up to as many empty levels that are spread over fewer than ten atoms.", "run_times": ["r²SCAN and HSE06 on the channel's crystal in our DFT code (8 atoms): 85 s on 16 vCPUs (Intel Xeon).", "melt, quench and vibrations of the glass with PET-MAD, 6 runs (99 atoms): 888 to 1,535 s each on 4 vCPUs (AMD EPYC, Intel Xeon).", "r²SCAN relaxation of the glass in our DFT code, 6 runs (99 atoms): 70 to 394 s each on 16 vCPUs (AMD EPYC, Intel Xeon).", "levels of the glass in our DFT code, once with HSE06 and twice with dielectric-dependent PBE0, 6 runs (99 atoms): 195 to 486 s each on 16 vCPUs (AMD EPYC, Intel Xeon).", "melt and quench of the insulator on the channel with PET-MAD, 10 runs (226 atoms): 668 to 1,276 s each on 16 vCPUs (AMD EPYC, Intel Xeon).", "r²SCAN relaxation of the stack in our DFT code, 10 runs (226 atoms): 157 to 499 s each on 16 vCPUs (AMD EPYC, Intel Xeon)."]}